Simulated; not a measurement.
{"formula": "AgZnInTe3", "space_group": "Cm", "property": "point defect", "of": {"defect": "In vacancy"}, "method": {"name": "r²SCAN+rVV10 supercell at one k-point, searched from several starting structures in PBEsol, corrected for its size, and set against HSE06's band edges", "program": "VASP 6.6.1, with our DFT code for the band edges and the permittivity, and pydefect 0.10.1 for the correction", "known_error": "This sort of defect wasn't checked systematically, but donors' levels deeper than 0.1 eV were 0.4 eV from measured ones on average, and anion vacancies' 0.6 eV, and localised holes were up to 0.8 eV too deep; formation energies were 0.5 eV off for Schottky and Frenkel pairs, nearly all in halides, and a like calculation of neutral oxygen vacancies was 0.8 eV off."}, "notes": ["Charges from +3 to −3 were calculated, in a supercell of 48 atoms whose images lie 10.9 Å apart. There, at one mean-value k-point, away from Γ, VASP relaxed 30 defect structures with PBEsol, and then, with r²SCAN+rVV10, the best at each charge that the defect held. A relaxation stops, often at its first step in the second functional, once it is predicted to gain under 4 meV more in the first or 8 meV in the second, and that gain is counted. One that runs out of steps may have up to 50 meV left. The size correction (after Kumagai and Oba) uses a static permittivity of 11.3 to 12.0 by axis.", "At a charge of −1 or above, the vacancy's holes can bond the anions around it in many ways. So further starting structures brought those anions together, or moved one towards the empty site. The most promising new structures, if any, were also relaxed in r²SCAN+rVV10, and count where it finds them clearly lower. A still lower one isn't ruled out.", "The remaining notes are on the crystal's structure and ground state.", "r²SCAN+rVV10 puts Cu's and Ag's filled d levels too high, so such a compound's gap is typically 0.6 to 1.1 eV too narrow, and can close.", "With spin–orbit coupling a gap in r²SCAN+rVV10 is usually too narrow, so it needn't be nearer the real one than the gap without."], "caution": "Some of these results are doubtful; see the notes after them.", "values": {"host_band_gap_eV": 1.02, "stable_charges": [0, -1, -2, -3], "further_charges_may_be_stable": true, "transition_levels": [{"charges": "0/-1", "above_valence_band_eV": 0.03, "below_conduction_band_eV": 0.99, "kind": "shallow acceptor"}, {"charges": "-1/-2", "above_valence_band_eV": null, "below_conduction_band_eV": null}, {"charges": "-2/-3", "above_valence_band_eV": 0.73, "below_conduction_band_eV": 0.29, "kind": "hole localised at the defect"}], "formation_energy_with_fermi_level_at_valence_band_top_eV": {"+1": 2.35, "0": 2.18, "-1": 2.21, "-2": 2.24, "-3": 2.97}, "formation_energy_with_fermi_level_in_mid_gap_eV": 1.22, "growth_for_these_energies": {"favours_the_defect": "most", "chemical_potentials_from_elements_at_0_K_eV": {"In": -1.18}, "in_equilibrium_with": ["the phases into which the crystal would decompose, in its place", "elemental Te", "solid AgInTe₂ from the Materials Project", "solid Ag₂Te from the Materials Project"]}, "opposite_growth": {"chemical_potentials_from_elements_at_0_K_eV": {"In": -0.58}, "in_equilibrium_with": ["the phases into which the crystal would decompose, in its place", "elemental Ag", "solid ZnTe from the Materials Project", "solid AgInTe₂ from the Materials Project", "solid ZnIn₂Te₄ from the Materials Project"], "adds_to_formation_energy_eV": 0.6}, "unpaired_electrons": {"-1": 0, "-2": 1, "-3": 0}}, "structure": {"cell": {"a": 14.823, "b": 4.45, "c": 6.367, "beta": 115.52}, "sites": [["Ag", "2a", 0, 0, 0], ["Zn", "2a", 0.3389, 0, 0.3382], ["In", "2a", 0.6688, 0, 0.6552], ["Te", "2a", 0.1746, 0, 0.9364], ["Te", "2a", 0.4945, 0, 0.2489], ["Te", "2a", 0.8377, 0, 0.5656]], "relaxed_in": "r²SCAN+rVV10", "starting_structure": "a calculated one, made by putting other elements into a structure from the Materials Project or the Crystallography Open Database and relaxing it with the learned potential PET-OMat"}, "ground_state": {"method": "r²SCAN+rVV10", "program": "our DFT code", "energy_above_hull_meV_per_atom": 14, "magnetic_order": "none"}, "notes_on_the_results": {"notes": ["Aligned by the mean electrostatic potential, HSE06's valence-band top lies 0.27 eV below r²SCAN+rVV10's, and its conduction-band bottom 0.19 eV above r²SCAN+rVV10's, whose gap is 0.55 eV with the supercell's settings. These values leave out spin–orbit coupling, which narrows the ground state's gap by 0.12 eV. Unless it is said below, a deep level stays put while those edges move, so its depth changes by that edge's shift.", "The level (0/−1) is shallow: no deeper state of its hole was found by a search that began in PBEsol, and a hydrogen-like model with a calculated band mass of 0.29 free-electron masses binds it by roughly 0.029 eV. The level (−1/−2) isn't settled, since if the localised hole comes out too deep, it comes out too near the valence band. The crossing (−1/−3) doesn't depend on that, and lies 0.38 eV above the valence-band top. At the level (−2/−3) the hole is localised on and around one Te (one with 2 Ag and 1 Zn neighbours). Its energy is taken from the orbital that it empties, in the distorted cell with that orbital filled, since r²SCAN would spread it out, and moves with the valence-band top from r²SCAN to HSE06. In our tests holes that spread this far over their neighbours came out 0.2 to 0.3 eV too deep in a cell of the usual size. No positive state was found to be stable in the gap (though the crossing (+1/−1) lies only 0.07 eV inside the valence band).", "At a charge of −3, its 4 nearest Te (at first 2.76 to 2.83 Å away) move about 0.3 Å inwards. At a charge of −1, its 4 nearest Te (at first 2.76 to 2.83 Å away) move by 0.2 to 0.8 Å inwards, and two Te have formed a bond of 2.88 Å. At a charge of −2 the defect has the localised hole. 26% of its orbital is on one Te, with 22% in all on two Ag and 18% in all on two more Te, up to 4.4 Å away. The first Te's bond to Zn, of 2.52 Å, lengthens by 0.04 Å, and its 2 bonds to Ag, of 2.72 Å, lengthen by 0.02 Å.", "At a charge of +1 it or the atoms near it can rearrange, but the best such structure that was found misses being stable by 0.17 eV where it comes nearest: one Te atom nearby moves 2.1 Å towards the site, and then has 2 Te at 2.84 to 2.89 Å and 1 In at 3.11 Å.", "These energies put the crystal 14 meV per atom above its competing phases of other formulas, which is within the functional's error, so it is taken as level with them, which narrows the chemical potentials' range or fixes them.", "The following capture's numbers are only for information, and aren't settled, since the carrier is loosely trapped, and in GaN such a one's emission came out 0.8 eV too low. At a charge of −2 the defect can capture an electron from the conduction-band bottom, which frees 0.29 eV. The atoms then move, by 2.3 amu^½ Å in mass-weighted distance, and give 0.07 eV to phonons, so the emission peaks at 0.22 eV. Of that relaxation, 0.03 eV is the correction for the cell's size, mostly for the ions' polarisation beyond it. The motion and its forces are only those within the cell. They relax too little within the cell for the phonons' energy to be told from noise, but by a classical estimate the band is 0.14 eV wide at half its height at 300 K. As it came, that energy is 17 meV, for a Huang–Rhys factor of 4.0, which is only for information. The two states' parabolas cross 0.18 eV up, which is the classical barrier to capture without light. Any error in HSE06's gap passes into these energies.", "With the Fermi level at the conduction-band bottom, Zn on In's site and a distant vacancy of Zn together cost 1.2 eV less, so there this vacancy may turn into such a pair.", "These numbers aren't settled, and are only for information. Counted from the valence-band top, the runs put the level (−1/−2) at 0.03 eV.", "With the Fermi level at the valence-band top, the formation energy is 3.14 eV at a charge of +3 and 2.61 eV at +2. By these runs those charges are never stable, and in a larger cell the defect may not keep them.", "With the Fermi level less than 0.03 eV below the conduction-band bottom its energy is below zero, so it would form until it had pushed the Fermi level back.", "The size correction reaches 1.9 eV, so the energy at a charge of −3 is less sure. Only the nearest neighbours are listed, so longer bonds may be left out."]}, "run_times": {"this_property": ["Our DFT code, r²SCAN single point, 2 runs (6 atoms): 9 s (48 k-points) and 20 s (192 k-points) on 4 vCPUs (AMD EPYC).", "Our DFT code, r²SCAN single point with band energies (6 atoms, 135 k-points, bands at 164 k-points): 15 s on 16 vCPUs (AMD EPYC).", "Our DFT code, r²SCAN single point with band energies, 2 runs (6 atoms, 135 k-points): 21 s (bands at 16 k-points) and 30 s (bands at 4 k-points) on 4 vCPUs (AMD EPYC).", "Our DFT code, HSE06 single point with band energies (6 atoms, 72 k-points, bands at 1 k-point): 72 s on 16 vCPUs (AMD EPYC).", "Our DFT code, HSE06 single point (6 atoms, 72 k-points): 63 s on 16 vCPUs (AMD EPYC).", "Our DFT code, r²SCAN DFPT Γ-point phonons, permittivity and Born charges with their ground state (6 atoms, 192 k-points, further k-points of its own for the field's response): 1.7 min on 16 vCPUs (AMD EPYC).", "pydefect, finite-size charge corrections, 44 runs: 2 to 4 s each on 4 vCPUs, summing to 1.7 min.", "Its runs, timed or not, include those on the perfect crystal, and any on an element, but not those behind its hull of competing phases."]}}